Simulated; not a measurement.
{"step": "Si–H → H in one of that atom's back bonds", "site": "a dangling bond on Si, backed by two Si and one O", "place": "0.6 Å into the Si from interface 2, the lower (001) face of Si under Al₂O₃", "stack": "Al₂O₃ on Si(001)", "series": ["the step X–H → H in one of that atom's back bonds (X is the site's own atom), at the dangling bonds in a stack of Al₂O₃ on Si(001)"], "model": "The clean cell has 255 atoms and is 10.9 × 10.9 Å in the plane. It repeats 17 Å of Si and 15 Å of amorphous Al₂O₃, with no vacuum. The cell is a periodic stack of 17 Å of Si(001), at its own r²SCAN lattice in the plane, and 15 Å of amorphous Al₂O₃, of about 3.2 g/cm³. The channel's two faces have 24 Si–O and 4 Si–H bonds, and 2 Si–Si between their own atoms. The film has just enough oxygen to close every shell. The learned potentials NEP89 and PET-MAD melted the film and cooled it over about 110 ps, with restraints that kept the faces' chosen bonds, the layers and a small dipole, and kept it from crystallising. It was chosen from several such quenches for a clean gap and a weak field in the channel, in r²SCAN. r²SCAN made and undid 12 defects in it, to let it settle, and relaxed its atoms and its period. A real interface has many local structures, and this is only one model. The disorder of so small a cell leaves a built-in field of about 0.7 V/nm in the film, in HSE06, which shifts its levels with depth.", "method": "Plane-wave PAW DFT in our DFT code, with waves that fade out about a cutoff of 510 eV and end at 561, the one k-point (¼, ¼, ¼) and 0.01 eV of Gaussian smearing. A model of springs sketched routes for this step, with its possible partners and the sides from which they meet. A learned potential followed those, and proposed 2 routes. The meta-GGA r²SCAN took a single point at each one's top, and relaxed the ends of each, with all atoms free in a fixed lattice. It ran a climbing-image nudged elastic band of five inner images on 2 of them, and the one with about the lowest top is given, with a preference for the named bonds and for low ends. The screened hybrid HSE06 then relaxed that route's ends and band again. The values in the double range-separated hybrid HISS are single points on HSE06's structures. The values in the GGA RPBE are single points on r²SCAN's structures. The periodic images of each stage's fitted dipole are removed by this study's own model of layered dielectrics. Every functional's start, top and end were solved with a search for lower electronic states. This is one step at one site of one model, and another mechanism can be lower. The energies have no vibrations, tunnelling or temperature.", "known_errors": "Against 10 measured activation energies of H₂'s reaction with dangling bonds and of the H's loss, with zero-point terms, HSE06 was 0.35 eV off on average (16% of their size). That missed our marks, but beat predicting no change between like cases. The others' mean misses were: HISS 0.36 eV (17%), r²SCAN 0.39 eV (18%). At the Si and Ge of a channel, its barriers counted from H₂ in the gas were on average 0.33 eV too low (21%), and its energies to free an H atom 0.48 eV too high (18%). Some of the measured barriers count from H₂ dissolved in the oxide, which could move that first error by 0.1 eV (6%) either way. Those are all in Si, SiGe, SiC or SiO₂, and no other material's, passivant's or step's energy was checked. In 162 cases drawn at random, a wider search from another seed found a top over 0.1 eV lower in r²SCAN for 11, by up to 1.05 eV (65% of its barrier). In 124 cases, VASP's r²SCAN barrier on the same structures differed by 0.01 eV on average (0.9%).", "conventions": "The reaction energy is the end's less the start's. Each is this route's own local minimum, with the reactants or the products side by side, and their lowest form can lie well under it. Atoms keep their numbers in the clean stack, but for added ones and the site's own H, which follow those, and z runs across the layers. Each near atom is given in one periodic image, so a bond may cross the cell's edge. An IAO charge is an atom's charge in our DFT code's intrinsic atomic orbitals.", "bonds_in_HSE06": {"broken": ["Si2–Si9"], "formed": ["Si9–H256"]}, "barrier_eV": {"HSE06": 2.09, "HISS": 2.29, "r²SCAN": 2.01, "RPBE": 1.91}, "reverse_barrier_eV": {"HSE06": 0.06, "HISS": 0.1, "r²SCAN": 0.04, "RPBE": 0.06}, "reaction_energy_eV": {"HSE06": 2.03, "HISS": 2.19, "r²SCAN": 1.96, "RPBE": 1.85}, "agreement_of_the_functionals": {"spread_of_the_barrier": "0.38 eV, or 18% of HSE06's barrier", "all_give_the_reaction_energy_one_sign": true}, "paths": {"HSE06": {"distance_along_it_angstrom": [0.0, 0.42, 0.84, 1.18, 1.58, 2.02, 2.51], "uncorrected_energy_eV": [0.0, 0.05, 0.26, 0.68, 1.6, 2.09, 2.03], "lengths_angstrom": {"Si2–Si9": [2.35, 2.33, 2.31, 2.33, 2.52, 2.82, 3.13], "Si9–H256": [3.19, 3.03, 2.75, 2.43, 2.08, 1.78, 1.6]}}, "r²SCAN": {"distance_along_it_angstrom": [0.0, 0.43, 0.79, 1.21, 1.67, 2.08, 2.57], "uncorrected_energy_eV": [0.0, 0.04, 0.19, 0.63, 1.64, 2.01, 1.97], "lengths_angstrom": {"Si2–Si9": [2.36, 2.34, 2.32, 2.33, 2.57, 2.85, 3.12], "Si9–H256": [3.21, 3.07, 2.85, 2.47, 2.07, 1.79, 1.62]}}}, "hydrogen's_vibrations_in_r²SCAN": {"moving_atoms_with_all_others_held": ["H256"], "harmonic_modes_per_cm": {"start": [641, 828, 2113], "top": [450, 776, 1681], "end": [691, 877, 1533]}, "note": "The top's unstable mode needs atoms that are held here, so it isn't among these, and the top's zero-point term keeps a mode too many.", "zero_point_energy_to_add_eV": {"barrier": {"H": -0.042, "D": -0.03}, "reverse_barrier": {"H": -0.012, "D": -0.009}, "reaction_energy": {"H": -0.03, "D": -0.021}}}, "rates": {"about": "Estimates as (kT/h) exp(−barrier/kT), with any zero-point term above, and with no entropy or tunnelling. They are for atoms that already lie as at that end, so the supply of a reactant isn't in them. A barrier under 0.15 eV has none, nor has a path with no top between its ends, or an end that is held or that lies over a dip. The isotope ratio is from the harmonic partition functions of the modes above. An error of 0.1 eV is a factor of 18 at 125 °C, and of 6 at 400 °C.", "forward at 125 °C": {"log10_per_second": {"HSE06": -13.0, "HISS": -15.5, "r²SCAN": -12.0, "RPBE": -10.7}, "spread_in_decades": 4.8, "rate_over_that_with_D_for_every_moving_H": 1.3}, "forward at 400 °C": {"log10_per_second": {"HSE06": -2.2, "HISS": -3.7, "r²SCAN": -1.6, "RPBE": -0.8}, "spread_in_decades": 2.9, "rate_over_that_with_D_for_every_moving_H": 1.1}}, "electrons_in_HSE06": {"gap of Si, eV": 1.13, "start": {"iao_charges": {"H256": -0.13, "Si2": 0.67, "Si9": -0.14}}, "top": {"iao_charges": {"H256": -0.06, "Si2": 0.48, "Si9": -0.01}, "localised orbitals over the valence edge of Si": [{"eV": -0.21, "spin": "both", "filling": 1.0, "largest_shares": {"Si2": 0.23, "Si9": 0.09, "Si10": 0.07, "H256": 0.07}}]}, "end": {"iao_charges": {"H256": -0.11, "Si2": 0.49, "Si9": 0.08}, "localised orbitals over the valence edge of Si": [{"eV": -0.25, "spin": "both", "filling": 1.0, "largest_shares": {"Si2": 0.18, "Si10": 0.09, "H256": 0.03}}]}}, "ends_in_HSE06": {"start": [{"atom": "H256", "bonds_angstrom": {"Si2": 1.488}}, {"atom": "Si2", "bonds_angstrom": {"H256": 1.488, "O116": 1.659, "Si10": 2.315, "Si9": 2.351}, "bond_angles_degrees": [104.9, 108.7, 110.3, 110.4, 110.4, 112.2]}, {"atom": "Si9", "bonds_angstrom": {"Si1": 2.345, "Si2": 2.351, "Si18": 2.355, "Si17": 2.36}, "bond_angles_degrees": [99.4, 102.2, 110.8, 112.8, 114.1, 115.8]}], "end": [{"atom": "H256", "bonds_angstrom": {"Si9": 1.597, "Si2": 1.718}, "bond_angles_degrees": [141.2]}, {"atom": "Si2", "bonds_angstrom": {"O116": 1.667, "H256": 1.718, "Si10": 2.354}, "bond_angles_degrees": [98.8, 103.2, 106.7]}, {"atom": "Si9", "bonds_angstrom": {"H256": 1.597, "Si18": 2.34, "Si1": 2.353, "Si17": 2.356}, "bond_angles_degrees": [92.6, 101.1, 106.5, 115.5, 119.6, 120.2]}]}, "near_atoms_in_HSE06_angstrom": {"start": {"H256": [1.04, 0.69, -0.86], "Si2": [0.25, 1.33, 0.23], "Si9": [-0.88, -0.3, 1.49], "O116": [-0.87, 2.37, -0.41], "O147": [-0.68, 0.55, -2.56], "Si1": [-2.49, -1.4, 0.18], "O119": [-1.93, -1.71, -1.37], "Al182": [-2.36, -0.08, -2.24], "Si18": [0.54, -1.7, 2.75], "Si10": [1.81, 2.49, 1.49], "O117": [-3.44, -0.17, -0.52], "Al145": [0.38, -0.62, -3.46], "O122": [0.26, -3.45, -0.89], "Si17": [-2.3, 1.01, 2.84], "Si3": [-2.07, 3.43, 0.05], "Al253": [-0.42, 2.03, -3.63], "O217": [2.11, -0.81, -3.62], "O123": [3.37, -2.15, -1.56], "Si20": [0.41, 3.8, 2.82], "O165": [1.0, 3.1, -3.58], "O125": [3.18, 3.41, -1.38], "Si7": [2.8, 4.07, 0.04], "O179": [3.28, 1.61, -3.45], "Al229": [2.68, 3.23, -3.0], "Si27": [-0.88, -3.07, 4.06], "Si30": [-3.63, -0.35, 4.2]}, "top, those over 0.1 Å from the start": {"H256": [0.0, 0.0, 0.0], "Si2": [0.46, 1.49, -0.19]}, "end, those over 0.1 Å from the start": {"H256": [-0.11, 0.14, 0.28], "Si2": [0.56, 1.59, -0.35], "Si9": [-0.92, -0.41, 1.54], "O116": [-0.84, 2.48, -0.47]}}, "other_routes_in_r²SCAN": ["Its top lies 0.09 eV over the given one's."], "run_times": ["r²SCAN relaxation in our DFT code (255 atoms): 63 s on 16 vCPUs (AMD EPYC).", "r²SCAN single point with a search for lower states in our DFT code, 4 runs (255 atoms): 97 to 209 s each on 16 vCPUs (AMD EPYC).", "sketches of the reaction's routes from a model of springs: 5 s on 2 vCPUs (AMD EPYC).", "searches for saddles and their ends with a learned potential, and not DFT (255 atoms): 16 s on one shared H100.", "r²SCAN single point in our DFT code, 2 runs (255 atoms): 55 to 86 s each on 16 vCPUs (AMD EPYC 9755, Intel Xeon).", "r²SCAN relaxation of a reaction's end in our DFT code, 4 runs (255 atoms): 63 to 116 s each on 16 vCPUs (AMD EPYC, Intel Xeon).", "r²SCAN elastic band in our DFT code, 2 runs (255 atoms): 406 to 1,179 s each on 16 vCPUs (AMD EPYC, Intel Xeon).", "HSE06 relaxation in our DFT code (255 atoms): 289 s on 16 vCPUs (AMD EPYC).", "HSE06 single point with a search for lower states in our DFT code (255 atoms): 433 s on 32 vCPUs (AMD EPYC).", "HSE06 relaxation of a reaction's end in our DFT code (255 atoms): 371 s on 16 vCPUs (Intel Xeon).", "HSE06 relaxation of a reaction's end in our DFT code (255 atoms): 14 s on one H100.", "HSE06 elastic band in our DFT code (255 atoms): 74 s on one H100.", "HSE06 single point with a search for lower states in our DFT code, 3 runs (255 atoms): 32 to 33 s each on one H100.", "HISS single point with a search for lower states in our DFT code, 3 runs (255 atoms): 48 to 54 s each on one H100.", "HISS single point with a search for lower states in our DFT code (255 atoms): 512 s on 32 vCPUs (AMD EPYC).", "RPBE single point with a search for lower states in our DFT code, 4 runs (255 atoms): 64 to 220 s each on 16 vCPUs (AMD EPYC, Intel Xeon).", "r²SCAN displacements of hydrogen in our DFT code, 3 runs (255 atoms): 123 to 392 s each on 16 vCPUs (AMD EPYC, Intel Xeon)."]}